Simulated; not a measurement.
{"formula": "K5AtCl4", "space_group": "R-3m", "property": "electric field gradients and quadrupole couplings", "method": {"name": "r²SCAN+rVV10", "program": "dft", "known_error": "In our tests on 74 crystals, 83 quadrupole couplings of various elements lay typically 10% from the measured ones, and within 25% four times in five, though small ones can be far off."}, "notes": ["The gradients are for atoms at rest. Vzz is the tensor's principal value of largest size. A coupling is the size of eQVzz/h, for the isotope's tabulated quadrupole moment Q (Stone, IAEA, INDC(NDS)-0833, 2021). A site's number counts its element's sites in the structure's order.", "Spin–orbit coupling is left out, which can move the gradients at and beside At. In our tests it moved some heavy elements' by next to nothing, and Bi's in Bi₂Se₃ by over half.", "We haven't compared a gradient at At with measurement, so the known error doesn't cover it.", "The remaining notes are on the crystal's structure and ground state.", "Nearly all the compounds of At from which the hull is built are copies of like elements' compounds, so a missing competing phase is likelier than usual.", "Spin–orbit coupling, left out unless a result names it, is strong in At. In our r²SCAN tests it raised four astatides' formation energies by 0.2 eV per At atom, lowered KAtF₄'s by as much, and narrowed the astatides' gaps by up to 0.9 eV.", "The gap in r²SCAN+rVV10 is typically 20 to 30% too narrow, by our tests.", "With spin–orbit coupling a gap in r²SCAN+rVV10 is usually too narrow, so it needn't be nearer the real one than the gap without."], "values": {"sites": {"K1": {"Vzz_1e21_V_per_m2": 0.49, "asymmetry": 0.0, "isotope": "39K", "quadrupole_coupling_size_MHz": 0.717, "highest_NQR_line_MHz": 0.358}, "K2": {"Vzz_1e21_V_per_m2": -0.37, "asymmetry": 0.0, "isotope": "39K", "quadrupole_coupling_size_MHz": 0.534, "highest_NQR_line_MHz": 0.267}, "K3": {"Vzz_1e21_V_per_m2": 0.49, "asymmetry": 0.0, "isotope": "39K", "quadrupole_coupling_size_MHz": 0.72, "highest_NQR_line_MHz": 0.36}, "At": {"Vzz_1e21_V_per_m2": 24.4, "asymmetry": 0.0}, "Cl1": {"Vzz_1e21_V_per_m2": -0.59, "asymmetry": 0.0, "Vzz_axis": "along c", "isotope": "35Cl", "quadrupole_coupling_size_MHz": 1.16, "highest_NQR_line_MHz": 0.581}, "Cl2": {"Vzz_1e21_V_per_m2": -0.5, "asymmetry": 0.0, "Vzz_axis": "along c", "isotope": "35Cl", "quadrupole_coupling_size_MHz": 0.992, "highest_NQR_line_MHz": 0.496}}}, "structure": {"cell": {"a": 4.539, "c": 55.701}, "sites": [["K", "3a", 0, 0, 0], ["K", "6c", 0, 0, 0.2084], ["K", "6c", 0, 0, 0.3957], ["At", "3b", 0, 0, 0.5], ["Cl", "6c", 0, 0, 0.0936], ["Cl", "6c", 0, 0, 0.3022]], "relaxed_in": "r²SCAN+rVV10", "starting_structure": "a guess, made by putting other elements into another crystal's structure, with its cell estimated from like compounds, by learned potentials and a fit to DFT's volumes"}, "ground_state": {"method": "r²SCAN+rVV10", "program": "dft", "energy_above_hull_meV_per_atom": 16, "magnetic_order": "none"}, "notes_on_the_results": {"notes": ["By Löwdin's projections, Cl1's p orbital along the axis of Vzz holds 1.94 electrons, and the two across it 1.94 each on average; Cl2's p orbital along the axis of Vzz holds 1.94 electrons, and the two across it 1.94 each on average. These counts move charge from anions to cations, so they compare only between sites with like neighbours, and to about 0.03 electron. In our tests an imbalance of under 0.2 electron followed the gradient poorly."]}, "run_times": {"this_property": ["r²SCAN+rVV10 single point with electric field gradients (10 atoms, 128 k-points): 22 s on 4 vCPUs (Intel Xeon).", "r²SCAN+rVV10 single point (10 atoms, 128 k-points): 29 s on 4 vCPUs (Intel Xeon).", "Together these used 3.4 vCPU-minutes."]}}